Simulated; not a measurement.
{"formula": "Mg2Rh5ZnB2", "space_group": "P4/mbm", "property": "vacancy", "of": {"defect": "B vacancy", "charge": 0}, "method": {"name": "r²SCAN supercell, relaxed in a fixed cell", "program": "dft", "known_error": "In 25 pure metals the vacancy's energy was 0.3 eV from the measured one on average and up to 1.1 eV off; no alloy or metallic compound was checked, and of magnetic compounds only two oxides, whose O vacancies were 0.3 and 0.9 eV too high."}, "notes": ["It is in a supercell of 80 atoms that repeats every 11.0 Å.", "In the compound the chemical potential of B is at most its element's, and wherever it is lower, the vacancy costs less by as much."], "structure": {"cell": {"a": 9.329, "c": 2.907}, "sites": [["Mg", "4g", 0.1761, 0.6761, 0], ["Rh", "2c", 0, 0.5, 0.5], ["Rh", "8j", 0.071, 0.2162, 0.5], ["Zn", "2a", 0, 0, 0], ["B", "4g", 0.3727, 0.8727, 0]], "relaxed_in": "r²SCAN", "starting_structure": "a calculated one from the Materials Cloud three-dimensional crystals database, as copied in the data set Massive Atomic Diversity"}, "values": {"formation_energy_with_its_atom_put_in_its_element_eV": 2.23, "the_same_with_no_atom_moved_eV": 2.37, "element_as": "α-rhombohedral B (space group R-3m)", "change_of_net_moment_muB": 0.0}, "ground_state": {"method": "r²SCAN", "program": "dft", "energy_above_hull_meV_per_atom": 0, "magnetic_order": "none"}, "notes_on_the_results": {"notes": ["Relaxing moves the nearest atoms: 6 Rh by 0.01 Å inwards on average.", "A learned potential (PET-OMat) gave DFT its first guess, and found no other low minimum by pushing the atoms around this vacancy."]}, "run_times": {"this_property": ["The learned potential PET-OMat, relaxations of a supercell with a vacancy (79 atoms, 1 defect position): 39 s on 16 vCPUs (AMD EPYC).", "r²SCAN relaxation in a fixed cell, 2 runs (3×3×3 k-mesh, 4 steps): 51 s (80 atoms) and 97 s (79 atoms) on 16 vCPUs (Intel Xeon).", "r²SCAN single point, 5 runs: from 31 s (20 atoms, 768 k-points) to 3.5 min (79 atoms, 192 k-points) on 16 vCPUs, summing to 8.0 min.", "r²SCAN single point (20 atoms, 108 k-points): 21 s on 4 vCPUs (Intel Xeon).", "Together these used 3.0 vCPU-hours.", "Its runs, timed or not, include those on the perfect crystal, but not any shared ones behind its element's energy."]}}